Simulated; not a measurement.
{"material": "amorphous Hf₇₂Si₂₈ oxynitride with 11% N", "family": "amorphous high-κ oxides", "design": {"base": "Hf", "second": "Si", "second_percent": 28, "third": null, "third_percent": 0, "fourth": null, "fourth_percent": 0, "nitrogen": 11}, "nominal_atomic_percent": {"Hf": 24.86, "N": 7.2, "O": 58.27, "Si": 9.67}, "method": "One cell of this glass, which learned potentials quenched from the melt and DFT then relaxed. One cell's values scatter about the glass's. Springs kept the hot anions from pairing. So fast a quench leaves more disorder than a real glass has, and the composition may really crystallise or unmix. VASP then calculated the cells in r²SCAN+rVV10 at one k-point, without spin. A cell counts as relaxed if no force is over 0.15 eV/Å. A learned potential proposes how the ions follow a strain or a field, and directions in which it slides are pinned. That can leave one cell's modulus a fifth too high. The moduli are Voigt's averages, an upper bound. Neighbours are counted within 1.32 times the cation's usual distance to its three nearest anions, and their means are over the cations. The mean bond length averages each kind of bond's median. The formation energy is from the elements' crystals and molecules, whose runs had their own cutoff and k-meshes, with no correction. The electrons' responses are plain r²SCAN's. The spectrum is of independent electrons on a finer mesh, with the empty bands raised by HSE06's shift. Tauc's line is fitted where α is 30,000 to 200,000 per cm, and no gap is given where it ends well below the cells' lowest transitions. The index is at 633 nm, from ε∞ in a finite field, with that spectrum's dispersion.", "check_against_measurements": {"summary": "Against measurements on dense films and bulk glasses of oxides and oxynitrides, this method's mean error, and its root-mean-square error in a change, were: density 1% low and 5% (45 cases); Young's modulus 18% low and 21% (29 cases); index 1% high and 3% (34 cases); dielectric constant κ 3% low and 37% (76 cases); Tauc gap 13% low and 23% (31 cases, and 1 with no value). Over amorphous materials of all sorts, they were 1% high and 2% for 50 bond lengths, and 1% high and 13% for 53 coordination numbers. No formation energy or thermal conductivity was compared.", "properties": {"density": {"bar": "met", "least_change_taken_as_resolved": "12%"}, "Young's modulus": {"bar": "missed, with an error in a change of 21% (23% among films), against a bar of 11% and 64% for predicting no change", "least_change_taken_as_resolved": "26%"}, "refractive index": {"bar": "missed, with an error in a change of 4.1% among films, against a bar of 3.5% and 19% for predicting no change", "least_change_taken_as_resolved": "7%"}, "dielectric constant κ": {"bar": "missed, with an error in a change of 37% (45% among films), against a bar of 15% and 90% for predicting no change", "least_change_taken_as_resolved": "57%"}, "Tauc gap": {"bar": "missed, with an error in a change of 23%, against a bar of 9% and 39% for predicting no change", "least_change_taken_as_resolved": "26%"}, "mean bond length": {"bar": "missed, with an error in a change of 2.7% among films, against a bar of 2% and 22% for predicting no change", "least_change_taken_as_resolved": "4%"}, "mean coordination number": {"bar": "missed, with an error in a change of 13% (15% among films), against a bar of 10% and 69% for predicting no change", "least_change_taken_as_resolved": "17%"}}}, "atoms_in_the_cell": {"Hf": 25, "N": 8, "O": 58, "Si": 10}, "density_g_per_cm3": 7.792, "youngs_modulus_gpa": 153.033, "mean_coordination": 5.686, "mean_bond_length_angstrom": 2.03, "formation_energy_ev_per_atom": -3.265, "static_dielectric_constant": 14.035, "refractive_index": 2.03, "tauc_gap_ev": 4.654, "bulk_modulus_gpa": 126.885, "shear_modulus_gpa": 58.905, "electronic_dielectric_constant": 3.998, "hse06_gap_between_levels_at_gamma_ev": 4.975, "failures": [], "structure_from_the_learned_potential": {"cubic_cell_side_angstrom": 10.732, "positions_angstrom": {"Hf": [[8.966, 9.855, 5.477], [1.443, 10.328, 5.26], [3.247, 1.444, 7.053], [6.816, 4.384, 4.62], [3.218, 4.784, 5.915], [6.377, 0.262, 10.568], [3.999, 0.089, 3.373], [8.454, 4.544, 0.234], [2.07, 9.99, 9.462], [4.937, 5.345, 0.148], [1.129, 9.727, 1.953], [9.716, 1.525, 10.396], [4.345, 8.517, 0.983], [3.039, 7.968, 6.873], [3.193, 3.463, 3.206], [10.305, 6.843, 2.331], [9.079, 4.637, 7.889], [8.027, 7.608, 10.17], [3.143, 7.249, 3.658], [8.574, 10.037, 1.996], [9.567, 2.216, 2.842], [7.232, 1.379, 7.548], [3.112, 2.025, 0.244], [5.949, 2.592, 1.933], [1.88, 4.743, 8.668]], "N": [[0.225, 0.393, 9.193], [2.068, 8.411, 0.281], [10.163, 0.62, 1.571], [9.954, 3.424, 1.206], [0.88, 5.673, 1.087], [1.003, 1.387, 6.528], [6.04, 7.076, 0.858], [10.614, 9.544, 6.787]], "O": [[5.219, 2.123, 7.504], [7.208, 3.451, 7.923], [5.084, 7.892, 3.142], [3.203, 2.83, 5.084], [5.307, 10.196, 1.443], [1.573, 3.378, 10.292], [3.92, 6.695, 5.423], [6.594, 7.982, 8.889], [1.255, 7.74, 2.874], [3.59, 0.236, 5.322], [9.246, 3.327, 9.518], [4.847, 8.638, 7.101], [6.967, 10.708, 5.85], [8.166, 5.385, 6.014], [1.412, 8.089, 8.319], [7.504, 1.229, 1.325], [7.787, 9.517, 0.23], [4.387, 9.205, 9.71], [1.893, 0.313, 3.424], [2.774, 6.053, 7.466], [5.846, 1.07, 3.599], [9.554, 8.136, 9.004], [8.8, 6.362, 1.0], [3.084, 1.124, 9.134], [9.774, 6.287, 4.14], [7.654, 8.427, 2.812], [1.205, 4.275, 6.213], [8.029, 5.694, 9.35], [8.382, 0.578, 3.866], [10.058, 8.701, 1.543], [8.277, 8.05, 5.565], [5.191, 1.853, 0.038], [10.172, 6.828, 6.784], [0.045, 5.246, 8.737], [2.943, 5.886, 10.071], [5.229, 3.8, 3.486], [7.969, 1.115, 9.466], [2.563, 10.116, 7.41], [3.927, 1.719, 2.238], [3.464, 6.598, 1.584], [2.206, 8.479, 5.141], [10.456, 9.838, 4.133], [7.173, 2.433, 5.533], [9.091, 0.686, 6.996], [7.749, 3.207, 3.131], [6.596, 4.149, 0.744], [9.727, 3.164, 6.757], [10.714, 2.698, 4.344], [2.62, 5.238, 3.887], [1.678, 3.009, 1.956], [3.056, 3.424, 7.67], [6.901, 5.979, 3.459], [5.344, 4.482, 6.291], [4.047, 3.881, 1.154], [6.125, 10.566, 8.492], [3.175, 9.177, 2.57], [2.191, 0.261, 0.614], [5.122, 4.584, 9.043]], "Si": [[7.014, 1.09, 4.664], [6.501, 7.287, 2.577], [10.643, 0.406, 7.539], [10.6, 8.105, 7.781], [5.598, 3.743, 7.748], [5.504, 9.051, 8.47], [9.09, 6.663, 5.54], [0.816, 3.978, 0.955], [2.134, 6.717, 0.549], [0.346, 2.926, 5.921]]}}, "structure_relaxed_by_dft": {"cubic_cell_side_angstrom": 10.721, "positions_angstrom": {"Hf": [[8.953, 9.843, 5.469], [1.452, 10.32, 5.241], [3.26, 1.442, 7.038], [6.801, 4.371, 4.618], [3.235, 4.788, 5.904], [6.388, 0.275, 10.556], [4.015, 0.067, 3.352], [8.414, 4.544, 0.242], [2.085, 9.975, 9.443], [4.907, 5.34, 0.167], [1.127, 9.715, 1.935], [9.736, 1.537, 10.378], [4.338, 8.515, 0.972], [3.048, 7.961, 6.858], [3.165, 3.444, 3.207], [10.289, 6.842, 2.333], [9.056, 4.644, 7.892], [8.028, 7.609, 10.174], [3.138, 7.249, 3.642], [8.57, 10.037, 2.005], [9.573, 2.229, 2.843], [7.241, 1.383, 7.544], [3.109, 2.02, 0.241], [5.934, 2.587, 1.94], [1.864, 4.727, 8.629]], "N": [[0.239, 0.385, 9.183], [2.056, 8.402, 0.279], [10.154, 0.633, 1.556], [9.93, 3.441, 1.207], [0.883, 5.666, 1.096], [1.006, 1.379, 6.525], [6.043, 7.077, 0.865], [10.608, 9.523, 6.773]], "O": [[5.224, 2.111, 7.494], [7.195, 3.45, 7.93], [5.074, 7.915, 3.14], [3.194, 2.823, 5.092], [5.298, 10.193, 1.433], [1.552, 3.361, 10.266], [3.928, 6.695, 5.408], [6.61, 7.981, 8.873], [1.247, 7.732, 2.872], [3.592, 0.239, 5.304], [9.224, 3.337, 9.517], [4.861, 8.632, 7.072], [6.969, 10.697, 5.846], [8.15, 5.366, 6.01], [1.419, 8.085, 8.31], [7.486, 1.228, 1.334], [7.773, 9.51, 0.242], [4.377, 9.164, 9.677], [1.908, 0.302, 3.403], [2.76, 6.053, 7.446], [5.845, 1.065, 3.598], [9.556, 8.137, 9.003], [8.792, 6.354, 1.005], [3.097, 1.118, 9.117], [9.768, 6.27, 4.142], [7.656, 8.424, 2.827], [1.213, 4.262, 6.267], [8.003, 5.697, 9.351], [8.386, 0.597, 3.863], [10.042, 8.693, 1.542], [8.27, 8.038, 5.566], [5.184, 1.853, 0.048], [10.159, 6.805, 6.786], [0.031, 5.247, 8.751], [2.924, 5.867, 10.042], [5.206, 3.786, 3.494], [7.982, 1.116, 9.456], [2.561, 10.098, 7.384], [3.919, 1.708, 2.238], [3.466, 6.591, 1.561], [2.209, 8.47, 5.127], [10.441, 9.844, 4.117], [7.172, 2.441, 5.533], [9.087, 0.677, 6.985], [7.747, 3.211, 3.134], [6.556, 4.156, 0.768], [9.709, 3.155, 6.774], [10.719, 2.722, 4.351], [2.63, 5.231, 3.878], [1.661, 2.985, 1.941], [3.09, 3.422, 7.662], [6.872, 5.978, 3.463], [5.336, 4.474, 6.292], [4.008, 3.871, 1.159], [6.124, 10.561, 8.487], [3.166, 9.156, 2.548], [2.201, 0.252, 0.605], [5.103, 4.577, 9.05]], "Si": [[7.016, 1.095, 4.663], [6.494, 7.292, 2.58], [10.638, 0.393, 7.53], [10.594, 8.093, 7.773], [5.58, 3.734, 7.755], [5.511, 9.04, 8.446], [9.074, 6.645, 5.541], [0.805, 3.973, 0.944], [2.12, 6.707, 0.526], [0.345, 2.918, 5.941]]}}, "run_times": ["melt and quench on the learned potential PET-MAD-S 1.6 (with VASP's single points, to correct its pressure), 6 runs (96 to 104 atoms): 7,064 to 12,936 s each on 4 vCPUs (AMD EPYC).", "r²SCAN+rVV10 relaxation in VASP, 6 runs (96 to 104 atoms): 384 to 707 s each on 16 vCPUs (AMD EPYC, Intel Xeon).", "r²SCAN response to a field in VASP, 4 runs (96 to 104 atoms): 875 to 1,916 s each on 16 vCPUs (AMD EPYC, Intel Xeon).", "r²SCAN+rVV10 force constants in VASP, 4 runs (96 to 104 atoms): 448 to 740 s each on 16 vCPUs (AMD EPYC).", "r²SCAN+rVV10 elastic constants in VASP, 6 runs (96 to 104 atoms): 861 to 1,071 s each on 16 vCPUs (AMD EPYC, Intel Xeon).", "HSE06 levels in VASP, 4 runs (96 to 104 atoms): 125 to 291 s each on 16 vCPUs (AMD EPYC, Intel Xeon).", "r²SCAN optical spectrum in VASP, 4 runs (96 to 104 atoms): 580 to 1,079 s each on 16 vCPUs (AMD EPYC, Intel Xeon)."]}